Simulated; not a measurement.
{"series": "Gases in amorphous La₂Si₂O₇", "what_changes": "the gas", "about": "These values are gathered from the members' own records, and the series may have further members that aren't given here. A pair of members is compared in the methods that have both. The methods disagree on it if two put it in opposite orders, each by more than any stated margin, and it's otherwise too close to tell if one is within that margin. Signs are counted likewise. A percentage is null where the mean size is within the margin. Agreement between methods doesn't show that they're right.", "quantities": [{"quantity": "the energy of solution at the lowest site, above the free gas, in eV", "methods_and_checks": ["Plane-wave PAW DFT in VASP 6.6.1, at Γ, as medians over up to five periodic amorphous cells of about 100 to 150 atoms, each with one whole, neutral molecule or atom of the gas. The cells were quenched by a learned potential, or built by bond switching with an assumed chemistry, and then relaxed by DFT. A learned potential proposed the sites and paths, with N₂ standing in for O₂ and NO, and r²SCAN+rVV10 converged those that decide. The other methods are single points at its structures, and r²SCAN alone lacks long-range dispersion. There is no zero-point or thermal term. Only the whole gas is followed. One that reacts with a film may be held more tightly, or pass through in another form, which these values leave out. r²SCAN+rVV10's medians, with zero-point energy, were compared with measurements by marks that were set beforehand. For He, Ne, H₂, O₂, Ar and N₂ in plain, melt-quenched amorphous SiO₂ they're 0.07 eV from silica glass's heats of solution on average, and five bind too strongly. That passes the mark of 0.1 eV, but is 64% of their mean size, so it shows little more than that they're small. SiO₂ of ordinary density that was built by bond switching does the same. No other member was checked."], "members": [{"member": "He", "note": "In 5 of 5 cells, r²SCAN+rVV10 gives 0.05, 0.02, -0.05, -0.01 and 0.12.", "r²SCAN+rVV10": 0.02, "rev-vdW-DF2": 0.05, "PBE0-D3(BJ)": 0.03, "r²SCAN": 0.08}, {"member": "Ne", "note": "In 5 of 5 cells, r²SCAN+rVV10 gives 0.01, -0.01, -0.19, -0.12 and 0.12. Doubts: the film settled round the gas; a relaxation is unfinished.", "r²SCAN+rVV10": -0.01, "rev-vdW-DF2": 0.15, "PBE0-D3(BJ)": 0.16, "r²SCAN": 0.14}, {"member": "Ar", "note": "In 5 of 5 cells, r²SCAN+rVV10 gives 0.64, 0.37, -0.15, 0.13 and 0.55.", "r²SCAN+rVV10": 0.37, "rev-vdW-DF2": 0.45, "PBE0-D3(BJ)": 0.48, "r²SCAN": 0.69}, {"member": "Kr", "note": "In 5 of 5 cells, r²SCAN+rVV10 gives 1.09, 0.57, -0.03, 0.37 and 0.33. Doubts: the film settled round the gas.", "r²SCAN+rVV10": 0.37, "rev-vdW-DF2": 0.48, "PBE0-D3(BJ)": 0.4, "r²SCAN": 0.75}, {"member": "H₂", "note": "In 5 of 5 cells, r²SCAN+rVV10 gives -0.05, -0.09, -0.24, -0.12 and 0.08.", "r²SCAN+rVV10": -0.09, "rev-vdW-DF2": -0.03, "PBE0-D3(BJ)": -0.1, "r²SCAN": 0.03}, {"member": "H₂O", "note": "In 5 of 5 cells, r²SCAN+rVV10 gives -1.13, -1.07, -1.52, -0.98 and -0.91. Doubts: the gas sometimes reacted with the film in the learned potential; the film settled round the gas; a relaxation failed.", "r²SCAN+rVV10": -1.07, "rev-vdW-DF2": -0.89, "PBE0-D3(BJ)": -1.01, "r²SCAN": -0.82}, {"member": "N₂", "note": "In 5 of 5 cells, r²SCAN+rVV10 gives 0.50, 0.25, -0.24, 0.09 and 0.36. Doubts: a relaxation failed.", "r²SCAN+rVV10": 0.25, "rev-vdW-DF2": 0.32, "PBE0-D3(BJ)": 0.26, "r²SCAN": 0.61}, {"member": "O₂", "note": "In 5 of 5 cells, r²SCAN+rVV10 gives 0.28, 0.06, -0.27, -0.15 and 0.45.", "r²SCAN+rVV10": 0.06, "rev-vdW-DF2": 0.15, "PBE0-D3(BJ)": 0.42, "r²SCAN": 0.41}], "agreement": {"margin": 0.05, "all methods but r²SCAN": {"on_each_member's_sign": {"agree": 5, "disagree": 0, "too_close_to_tell": 3}, "on_each_pair's_order": {"agree": 22, "disagree": 1, "too_close_to_tell": 5}}, "all methods": {"on_each_member's_sign": {"agree": 5, "disagree": 0, "too_close_to_tell": 3}, "on_each_pair's_order": {"agree": 21, "disagree": 2, "too_close_to_tell": 5}}, "rev-vdW-DF2 against r²SCAN+rVV10": {"on_each_member's_sign": {"agree": 5, "disagree": 0, "too_close_to_tell": 3}, "on_each_pair's_order": {"agree": 24, "disagree": 0, "too_close_to_tell": 4}, "mean_difference": 0.0975, "mean_absolute_difference_as_percent_of_the_mean_size": 34.8, "mean_absolute_difference_in_changes_between_members_as_percent_of_their_mean_size": 12.7}, "PBE0-D3(BJ) against r²SCAN+rVV10": {"on_each_member's_sign": {"agree": 6, "disagree": 0, "too_close_to_tell": 2}, "on_each_pair's_order": {"agree": 23, "disagree": 1, "too_close_to_tell": 4}, "mean_difference": 0.0925, "mean_absolute_difference_as_percent_of_the_mean_size": 33.9, "mean_absolute_difference_in_changes_between_members_as_percent_of_their_mean_size": 28.2}, "r²SCAN against r²SCAN+rVV10": {"on_each_member's_sign": {"agree": 5, "disagree": 0, "too_close_to_tell": 3}, "on_each_pair's_order": {"agree": 24, "disagree": 0, "too_close_to_tell": 4}, "mean_difference": 0.249, "mean_absolute_difference_as_percent_of_the_mean_size": 88.8, "mean_absolute_difference_in_changes_between_members_as_percent_of_their_mean_size": 31.1}}}, {"quantity": "the barrier to permeation, which is the highest energy on the lowest endless path minus the free gas's, in eV", "methods_and_checks": ["Plane-wave PAW DFT in VASP 6.6.1, at Γ, as medians over up to five periodic amorphous cells of about 100 to 150 atoms, each with one whole, neutral molecule or atom of the gas. The cells were quenched by a learned potential, or built by bond switching with an assumed chemistry, and then relaxed by DFT. A learned potential proposed the sites and paths, with N₂ standing in for O₂ and NO, and r²SCAN+rVV10 converged those that decide. The other methods are single points at its structures, and r²SCAN alone lacks long-range dispersion. There is no zero-point or thermal term. Only the whole gas is followed. One that reacts with a film may be held more tightly, or pass through in another form, which these values leave out. r²SCAN+rVV10's medians, with zero-point energy, were compared with measurements by marks that were set beforehand. Plain, melt-quenched amorphous SiO₂ passes, against silica glass. For He, Ne, H₂, O₂, Ar and N₂ the barriers to diffusion are off by 0.11 eV (14%) on average, and the permeabilities, at 200 to 1,000 °C, by a factor of 5. With Kr too, the permeabilities' activation energies are off by 0.16 eV (19%). Ar's barriers are too high, and O₂'s and N₂'s too low. SiO₂ of ordinary density that was built by bond switching is too open: its permeabilities are about 30 times too high, and their activation energies just miss their mark of 25%. A looser set of four barriers to diffusion, whose real films may differ from these cells, is off by 44%, and misses its mark of 35%. He's in amorphous ZrSiO₄ is within 1%, and water's is too low by under 10% in SiO₂ and by about a quarter in porous SiCOH, but H₂'s in hydrogenated carbon is six times too high. Against membranes that probably have pores or defects, with no mark, the activation energies of He and H₂ in SiC:H are six to eight times too high, and in the most methylated SiCOH, He's is about 20% too high and CO₂'s a third of the measured one. So a deposited film may pass a gas far more easily than these cells do. No other member was checked."], "members": [{"member": "He", "note": "In 5 of 5 cells, r²SCAN+rVV10 gives 0.97, 0.58, 0.89, 1.11 and 0.91.", "r²SCAN+rVV10": 0.91, "rev-vdW-DF2": 0.99, "PBE0-D3(BJ)": 0.96, "r²SCAN": 0.96}, {"member": "Ne", "note": "In 5 of 5 cells, r²SCAN+rVV10 gives 1.53, 1.37, 1.37, 1.34 and 1.38. Doubts: a relaxation failed; a lower path may have been missed; the film settled round the gas; a relaxation is unfinished.", "r²SCAN+rVV10": 1.37, "rev-vdW-DF2": 1.56, "PBE0-D3(BJ)": 1.54, "r²SCAN": 1.51}, {"member": "Ar", "note": "In 5 of 5 cells, r²SCAN+rVV10 gives 2.61, 2.82, 2.73, 3.16 and 2.38. Doubts: a relaxation failed; a cell's value may be too low.", "r²SCAN+rVV10": 2.73, "rev-vdW-DF2": 2.77, "PBE0-D3(BJ)": 2.86, "r²SCAN": 3.04}, {"member": "Kr", "note": "In 5 of 5 cells, r²SCAN+rVV10 gives 3.20, 3.33, 3.37, 3.72 and 3.37. Doubts: a lower path may have been missed; a relaxation failed; a cell's value may be too low; the film settled round the gas.", "r²SCAN+rVV10": 3.37, "rev-vdW-DF2": 3.31, "PBE0-D3(BJ)": 3.43, "r²SCAN": 3.73}, {"member": "H₂", "note": "In 5 of 5 cells, r²SCAN+rVV10 gives 1.06, 0.72, 0.84, 1.03 and 0.97. Doubts: a lower path may have been missed; a cell's value is only a lower bound; a relaxation is unfinished.", "r²SCAN+rVV10": 0.97, "rev-vdW-DF2": 1.06, "PBE0-D3(BJ)": 0.88, "r²SCAN": 1.08}, {"member": "H₂O", "note": "In 5 of 5 cells, r²SCAN+rVV10 gives 0.74, 1.00, 0.62, 0.71 and 0.92. Doubts: the gas sometimes reacted with the film in DFT; a relaxation failed; a cell's highest top wasn't reached; a lower path may have been missed; the film settled round the gas.", "r²SCAN+rVV10": 0.74, "rev-vdW-DF2": 0.93, "PBE0-D3(BJ)": 0.79, "r²SCAN": 0.97}, {"member": "N₂", "note": "Doubts: a lower path may have been missed; a relaxation failed; a cell's highest top wasn't reached; a cell's value may be too low.", "r²SCAN+rVV10": 2.34, "rev-vdW-DF2": 2.33, "r²SCAN": 2.7}, {"member": "O₂", "note": "In 5 of 5 cells, r²SCAN+rVV10 gives 2.01, 1.76, 1.52, 2.24 and 1.66. Doubts: a cell's value may be too low; a lower path may have been missed; a cell's value is only a lower bound.", "r²SCAN+rVV10": 1.76, "rev-vdW-DF2": 1.8, "PBE0-D3(BJ)": 2.17, "r²SCAN": 2.09}]}, {"quantity": "the barrier to diffusion, which is the highest energy on the lowest endless path minus the lowest site's, in eV", "methods_and_checks": ["Plane-wave PAW DFT in VASP 6.6.1, at Γ, as medians over up to five periodic amorphous cells of about 100 to 150 atoms, each with one whole, neutral molecule or atom of the gas. The cells were quenched by a learned potential, or built by bond switching with an assumed chemistry, and then relaxed by DFT. A learned potential proposed the sites and paths, with N₂ standing in for O₂ and NO, and r²SCAN+rVV10 converged those that decide. The other methods are single points at its structures, and r²SCAN alone lacks long-range dispersion. There is no zero-point or thermal term. Only the whole gas is followed. One that reacts with a film may be held more tightly, or pass through in another form, which these values leave out. r²SCAN+rVV10's medians, with zero-point energy, were compared with measurements by marks that were set beforehand. Plain, melt-quenched amorphous SiO₂ passes, against silica glass. For He, Ne, H₂, O₂, Ar and N₂ the barriers to diffusion are off by 0.11 eV (14%) on average, and the permeabilities, at 200 to 1,000 °C, by a factor of 5. With Kr too, the permeabilities' activation energies are off by 0.16 eV (19%). Ar's barriers are too high, and O₂'s and N₂'s too low. SiO₂ of ordinary density that was built by bond switching is too open: its permeabilities are about 30 times too high, and their activation energies just miss their mark of 25%. A looser set of four barriers to diffusion, whose real films may differ from these cells, is off by 44%, and misses its mark of 35%. He's in amorphous ZrSiO₄ is within 1%, and water's is too low by under 10% in SiO₂ and by about a quarter in porous SiCOH, but H₂'s in hydrogenated carbon is six times too high. Against membranes that probably have pores or defects, with no mark, the activation energies of He and H₂ in SiC:H are six to eight times too high, and in the most methylated SiCOH, He's is about 20% too high and CO₂'s a third of the measured one. So a deposited film may pass a gas far more easily than these cells do. No other member was checked."], "members": [{"member": "He", "note": "In 5 of 5 cells, r²SCAN+rVV10 gives 0.92, 0.56, 0.93, 1.11 and 0.80.", "r²SCAN+rVV10": 0.92, "rev-vdW-DF2": 0.92, "PBE0-D3(BJ)": 0.93, "r²SCAN": 0.92}, {"member": "Ne", "note": "In 5 of 5 cells, r²SCAN+rVV10 gives 1.52, 1.37, 1.56, 1.46 and 1.26. Doubts: a relaxation failed; a lower path may have been missed; the film settled round the gas; a relaxation is unfinished.", "r²SCAN+rVV10": 1.46, "rev-vdW-DF2": 1.5, "PBE0-D3(BJ)": 1.47, "r²SCAN": 1.45}, {"member": "Ar", "note": "In 5 of 5 cells, r²SCAN+rVV10 gives 1.97, 2.45, 2.88, 3.03 and 1.84. Doubts: a relaxation failed; a cell's value may be too low.", "r²SCAN+rVV10": 2.45, "rev-vdW-DF2": 2.41, "PBE0-D3(BJ)": 2.32, "r²SCAN": 2.42}, {"member": "Kr", "note": "In 5 of 5 cells, r²SCAN+rVV10 gives 2.11, 2.76, 3.41, 3.35 and 3.03. Doubts: a lower path may have been missed; a relaxation failed; a cell's value may be too low; the film settled round the gas.", "r²SCAN+rVV10": 3.03, "rev-vdW-DF2": 2.87, "PBE0-D3(BJ)": 2.81, "r²SCAN": 3.01}, {"member": "H₂", "note": "In 5 of 5 cells, r²SCAN+rVV10 gives 1.11, 0.82, 1.09, 1.15 and 0.89. Doubts: a lower path may have been missed; a cell's value is only a lower bound; a relaxation is unfinished.", "r²SCAN+rVV10": 1.09, "rev-vdW-DF2": 1.1, "PBE0-D3(BJ)": 1.02, "r²SCAN": 1.1}, {"member": "H₂O", "note": "In 5 of 5 cells, r²SCAN+rVV10 gives 1.87, 2.07, 2.13, 1.70 and 1.83. Doubts: the gas sometimes reacted with the film in DFT; a relaxation failed; a cell's highest top wasn't reached; a lower path may have been missed; the film settled round the gas.", "r²SCAN+rVV10": 1.87, "rev-vdW-DF2": 1.86, "PBE0-D3(BJ)": 1.92, "r²SCAN": 1.84}, {"member": "N₂", "note": "Doubts: a lower path may have been missed; a relaxation failed; a cell's highest top wasn't reached; a cell's value may be too low.", "r²SCAN+rVV10": 1.94, "rev-vdW-DF2": 1.9, "PBE0-D3(BJ)": 1.95, "r²SCAN": 1.91}, {"member": "O₂", "note": "In 5 of 5 cells, r²SCAN+rVV10 gives 1.73, 1.70, 1.79, 2.39 and 1.21. Doubts: a cell's value may be too low; a lower path may have been missed; a cell's value is only a lower bound.", "r²SCAN+rVV10": 1.73, "rev-vdW-DF2": 1.66, "PBE0-D3(BJ)": 1.8, "r²SCAN": 1.72}], "agreement": {"margin": 0.05, "all methods but r²SCAN": {"on_each_member's_sign": {"agree": 8, "disagree": 0}, "on_each_pair's_order": {"agree": 27, "disagree": 0, "too_close_to_tell": 1}}, "all methods": {"on_each_member's_sign": {"agree": 8, "disagree": 0}, "on_each_pair's_order": {"agree": 27, "disagree": 0, "too_close_to_tell": 1}}, "rev-vdW-DF2 against r²SCAN+rVV10": {"on_each_member's_sign": {"agree": 8, "disagree": 0}, "on_each_pair's_order": {"agree": 27, "disagree": 0, "too_close_to_tell": 1}, "mean_difference": -0.0337, "mean_absolute_difference_as_percent_of_the_mean_size": 2.6, "mean_absolute_difference_in_changes_between_members_as_percent_of_their_mean_size": 8.4}, "PBE0-D3(BJ) against r²SCAN+rVV10": {"on_each_member's_sign": {"agree": 8, "disagree": 0}, "on_each_pair's_order": {"agree": 27, "disagree": 0, "too_close_to_tell": 1}, "mean_difference": -0.0338, "mean_absolute_difference_as_percent_of_the_mean_size": 3.9, "mean_absolute_difference_in_changes_between_members_as_percent_of_their_mean_size": 13.7}, "r²SCAN against r²SCAN+rVV10": {"on_each_member's_sign": {"agree": 8, "disagree": 0}, "on_each_pair's_order": {"agree": 28, "disagree": 0}, "mean_difference": -0.015, "mean_absolute_difference_as_percent_of_the_mean_size": 1.0, "mean_absolute_difference_in_changes_between_members_as_percent_of_their_mean_size": 2.2}}}]}